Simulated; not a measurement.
{"formula": "WFe14Al", "space_group": "P4/mmm", "property": "orbital make-up of the electronic states", "method": {"name": "r²SCAN, with Löwdin's projections of the states", "program": "our DFT code", "known_error": "In our tests on 61 crystals, our DFT code and VASP agreed within 0.05 eV on a centre and 1 point on a share nine times in ten, but another choice of orbitals often changes a share by 10 to 60% of itself, and typically moves a centre by 0.1 eV, or by 0.3 for an early metal's d and 0.7 for a metal's p."}, "notes": ["Our DFT code projects the states on free atoms' orbitals, made orthogonal by Löwdin's method, and our own script averages over energy, so counts and shares are approximate.", "A shell's centre is the mean energy of the middle 80% of its filled states, over all its element's atoms, and its marks are the means around their 10% and 90% points. Its count includes its share of the bonds, so a formally empty shell has one too.", "Energies are from the Fermi level, and states are counted down to −12 eV, or −17 for W 5d and Al 3p. A shell may have gaps between its marks, so its centre is a mean and needn't be a level. Weight in a distant band can pull a mark far out, and the centre too.", "Densities of states are of both spins, and are converged to about 5%, except beside narrow peaks and in dips. Those at the Fermi level are averaged over about 0.1 eV, so beside a steep edge they take in its tail.", "The rest of the states lies in shells that aren't named, such as most elements' outer s, or in no orbital, as between the atoms. Most metals' empty p shells aren't projected on, so their neighbours' counts and shares take in part of that weight.", "These states are calculated without spin–orbit coupling, which would split W 5d.", "The remaining notes are on the crystal's structure and ground state.", "r²SCAN puts the magnetic metals Cr, Fe and Co too low in energy beside many of their compounds, so one that has been made can seem unstable, most of all where that element is among its competing phases.", "The magnetic orders were compared without spin–orbit coupling, which is strong on W, and can change which is lowest.", "r²SCAN can give a metal moments that are too large, or that the real one lacks, and can choose the wrong order."], "structure": {"cell": {"a": 5.734, "c": 5.847}, "sites": [["W", "1a", 0, 0, 0], ["Fe", "1b", 0, 0, 0.5], ["Fe", "1d", 0.5, 0.5, 0.5], ["Fe", "2e", 0, 0.5, 0.5], ["Fe", "2f", 0, 0.5, 0], ["Fe", "8r", 0.2503, 0.2503, 0.2554], ["Al", "1c", 0.5, 0.5, 0]], "relaxed_in": "r²SCAN", "starting_structure": "a calculated one from the Alexandria database"}, "values": {"filled_shells": {"W 5d": {"electrons_per_atom": 5.1, "centre_eV": -3.35, "lower_mark_eV": -5.1, "upper_mark_eV": -1.0}, "Fe 3d": {"electrons_per_atom": 6.8, "centre_eV": -2.46, "lower_mark_eV": -4.5, "upper_mark_eV": -0.8}, "Al 3p": {"electrons_per_atom": 2.8, "centre_eV": -3.66, "lower_mark_eV": -6.4, "upper_mark_eV": -1.0}}, "states_at_the_fermi_level_per_eV_per_atom": 0.51, "mean_states_per_eV_per_atom_in_ranges_from_the_fermi_level": {"−1.5 to 0 eV": 1.21, "−0.3 to 0 eV": 0.58, "0 to 0.3 eV": 0.51, "0 to 1.5 eV": 0.59}, "shares_at_the_fermi_level_percent": {"Fe 3d": 78, "W 5d": 6, "Al 3p": 2, "the rest": 14}, "states_at_the_fermi_level_per_eV_per_atom_of_its_element": {"W 5d": 0.51, "Fe 3d": 0.45, "Al 3p": 0.15}}, "ground_state": {"method": "r²SCAN", "program": "our DFT code", "energy_above_hull_meV_per_atom": 37, "magnetic_order": "ferrimagnetic"}, "notes_on_the_results": {"notes": ["Within 1.5 eV of the Fermi level the density of states, per eV and atom and averaged over about 0.1 eV, is highest (1.80) at the lower end of that range. Within 1.5 eV of the Fermi level it is lowest (0.48) at +0.25 eV."]}, "run_times": {"this_property": ["Our DFT code, r²SCAN single point with density of states (16 atoms, 6×6×6 k-mesh, 1,584-point k-mesh for the density of states, spin-polarised): 53 s on 16 vCPUs (AMD EPYC)."]}}